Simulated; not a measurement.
{"formula": "La3IrC4", "space_group": "C2/m", "property": "Mössbauer parameters", "of": {"nucleus": "193Ir"}, "method": {"name": "r²SCAN", "program": "dft", "known_error": "These runs use's own PAW data, which differ from the ground state's."}, "notes": ["Spin–orbit coupling is left out, which can move the gradients at and beside Ir. In our tests it moved some heavy elements' by next to nothing, and Bi's in Bi₂Se₃ by over half."], "structure": {"cell": {"a": 16.854, "b": 3.888, "c": 4.46, "beta": 98.91}, "sites": [["La", "2a", 0, 0, 0], ["La", "4i", 0.1752, 0, 0.7122], ["Ir", "2d", 0, 0.5, 0.5], ["C", "4i", 0.3301, 0, 0.7749], ["C", "4i", 0.3993, 0, 0.6685]], "relaxed_in": "r²SCAN", "starting_structure": "a guess, made by putting other elements into a known structure and scaling its cell"}, "values": {"sites": {"Ir": {"isomer_shift_mm_per_s": 1.92, "quadrupole_splitting_mm_per_s": -9.29, "Vzz_1e21_V_per_m2": -59.8, "asymmetry": 0.22, "Vzz_axis": "towards a neighbouring C"}}}, "ground_state": {"method": "r²SCAN", "program": "dft", "energy_above_hull_meV_per_atom": 4, "magnetic_order": "none"}, "notes_on_the_results": {"notes": ["The parameters are for atoms at rest. Velocities are for the γ ray of 73 keV. The splitting has the sign of eQVzz, for the ground level's tabulated quadrupole moment Q of +751 mb (Stone, IAEA, INDC(NDS)-0833, 2021).", "By Löwdin's projections in the DFT code, Ir's d orbitals hold 7.85 electrons, and dxy + dx²−y² − (dxz + dyz)/2 − dz² is +0.58, with z along the axis of Vzz. These counts move charge from anions to cations, so they compare only between sites with like neighbours, and to about 0.03 electron. A positive imbalance makes Vzz more positive, but uneven p orbitals, which aren't counted, often outweigh it.", "The isomer shift is against Ir metal, from the density at the nucleus by a straight line that is fitted to the measured shifts of 7 sites. So few sites make the known error itself unsure, and five of them are complex ions, which we calculated in salts of our own choice."]}, "run_times": {"this_property": ["r²SCAN single point with electric field gradients (8 atoms, 2,880 k-points): 4.2 min on 4 vCPUs (Intel Xeon).", "r²SCAN single point with electric field gradients on a coarser k-mesh as a check (8 atoms, 1,512 k-points): 60 s on 4 vCPUs (Intel Xeon).", "r²SCAN single point (8 atoms, 675 k-points): 14 s on 16 vCPUs (Intel Xeon).", "Together these used 25 vCPU-minutes."]}}